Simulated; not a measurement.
{"formula": "CsCeTiS4", "space_group": "P2_1/m", "property": "effective masses", "method": {"name": "r²SCAN+rVV10 without spin–orbit coupling or phonons, as the bare bands' conductivity masses, averaged over each edge's carriers at 300 K", "program": "The DFT code and BoltzTraP2 26.3.1"}, "notes": ["A carrier's mass is the harmonic mean over directions.", "The distance to the next band is the least at one k-point, among the states within 0.1 eV of the edge.", "A density-of-states mass is that of one band with both spins which would hold as many carriers.", "The moments are held in their order, which a real crystal may have lost at 300 K. Another order, even of nearly the same energy, can halve or double a heavy mass.", "Values are capped at 50 mₑ. A heavier mass is only rough, and the interpolation's noise can make it far too light.", "Coordinates of k are in the reciprocal axes of the conventional cell.", "The remaining notes are on the crystal's structure and ground state.", "r²SCAN leaves the 4f electron of trivalent Ce at the Fermi level, which can make an insulator a metal. A partly filled 4f shell has several states in r²SCAN, and a calculation can end in one that is up to 0.1 eV per atom above the lowest.", "r²SCAN+rVV10 can choose the wrong magnetic order, or give one to a crystal that really has none."], "caution": "Some of these results are doubtful; see the notes after them.", "values": {"electron_mass_mₑ": 31, "electron_masses_by_direction_mₑ": {"along b": 23, "along a": 24, "normal to the ab plane": "over 50"}, "electron_density_of_states_mass_mₑ": 17, "effective_density_of_conduction_states_at_300_K_per_cm3": 1.7e+21, "conduction_bottom_at": "Γ", "distance_to_the_next_conduction_band_of_its_spin_eV": 0.0, "distance_to_the_conduction_bottom_of_the_other_spin_eV": 0.31, "hole_mass_mₑ": "over 50", "hole_masses_by_direction_mₑ": {"along b": 42, "along a": "over 50", "normal to the ab plane": "over 50"}, "hole_density_of_states_mass_mₑ": 20, "effective_density_of_valence_states_at_300_K_per_cm3": 2.2e+21, "valence_top_at": "near k = (0.48, 0.4, −0.52)", "distance_to_the_next_valence_band_of_its_spin_eV": 0.0, "distance_to_the_valence_top_of_the_other_spin_eV": 1.36}, "structure": {"cell": {"a": 6.774, "b": 6.734, "c": 9.429, "beta": 108.85}, "sites": [["Cs", "2e", 0.2286, 0.25, 0.4395], ["Ce", "2e", 0.2722, 0.25, 0.9518], ["Ti", "2e", 0.7164, 0.25, 0.8297], ["S", "2e", 0.9177, 0.25, 0.6819], ["S", "2e", 0.9236, 0.25, 0.0673], ["S", "4f", 0.4908, 0.5059, 0.798]], "relaxed_in": "r²SCAN+rVV10", "starting_structure": "a calculated one from the Alexandria database"}, "ground_state": {"method": "r²SCAN+rVV10", "program": "dft", "energy_above_hull_meV_per_atom": 26, "magnetic_order": "ferromagnetic", "kind_of_order_is_decided_in_this_method": false}, "notes_on_the_results": {"notes": ["Electrons, whose edge lies at Γ: 22.9 mₑ along b, 23.5 along a and 96 normal to the ab plane, with a harmonic mean of 31.0. Their density-of-states mass, that of one band with both spins which would hold as many carriers as all their valleys do, is 16.7 mₑ. At the edge's own wavevector, the next band of its spin lies 0.03 eV higher. Among the states within 0.1 eV of the edge, that vertical distance falls to zero. The other spin's edge lies about 0.31 eV higher.", "Holes, whose edge lies at a point near k = (0.48, 0.4, −0.52): 41.6 mₑ along b, 100 along a and 2200 normal to the ab plane, with a harmonic mean of 87. Their density-of-states mass, that of one band with both spins which would hold as many carriers as all their valleys do, is 19.7 mₑ. At the edge's own wavevector, the next band of its spin lies 0.01 eV lower. Among the states within 0.1 eV of the edge, that vertical distance falls to zero. The other spin's edge lies about 1.36 eV lower.", "HSE06 puts the conduction bottom near k = (0.33, 0, 0), so the electrons' masses may differ from these.", "HSE06 puts the valence top near k = (0.33, 0, 0.33), so the holes' masses may differ from these.", "The gap of these bands, 0.87 eV, is well under HSE06's, 3.17, so their edges may be other states than the real ones, or have other shapes.", "The conduction band may be cerium's 4f, which r²SCAN misplaces.", "The remaining notes are on the crystal's structure and ground state.", "The magnetic order is undecided, since the lowest states are too close to rank with confidence.", "Beside the open 4f shell of trivalent Ce, the gap in r²SCAN+rVV10 usually opens at the 4f levels, and one of this size was typically a third of HSE06's in our tests."], "on_the_method": {"known_error": "We have no test on magnets or on bands as narrow as its electrons' and holes', whose masses depend strongly on the functional, and whose real carriers often hop as small polarons."}}, "run_times": {"this_property": ["r²SCAN+rVV10 single point with band energies, 5 runs (14 atoms, 96 k-points, spin-polarised): from 1.9 min (bands at 48 k-points) to 3.2 min (bands at 320 k-points) on 16 vCPUs (Intel Xeon), summing to 13 min.", "BoltzTraP2, band interpolation and Boltzmann transport (14 atoms, 12 bands, 204 irreducible k-points): 3 s on 4 vCPUs (AMD EPYC).", "Together these used 3.4 vCPU-hours."]}}